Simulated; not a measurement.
{"formula": "La6IrPd5", "space_group": "Immm", "property": "Mössbauer parameters", "of": {"nucleus": "193Ir"}, "method": {"name": "r²SCAN", "program": "dft", "known_error": "These runs use's own PAW data, which differ from the ground state's."}, "notes": ["Spin–orbit coupling is left out, which can move the gradients at and beside Ir. In our tests it moved some heavy elements' by next to nothing, and Bi's in Bi₂Se₃ by over half."], "structure": {"cell": {"a": 5.139, "b": 7.312, "c": 15.56}, "sites": [["La", "4g", 0, 0.2388, 0], ["La", "8l", 0, 0.2557, 0.3388], ["Ir", "2b", 0, 0.5, 0.5], ["Pd", "2c", 0.5, 0.5, 0], ["Pd", "4i", 0, 0, 0.181], ["Pd", "4j", 0.5, 0, 0.3315]], "relaxed_in": "r²SCAN", "starting_structure": "a calculated one from the Alexandria database"}, "values": {"sites": {"Ir": {"isomer_shift_mm_per_s": 2.56, "quadrupole_splitting_mm_per_s": -0.25, "Vzz_1e21_V_per_m2": -1.64, "asymmetry": 0.01, "Vzz_axis": "along a"}}}, "ground_state": {"method": "r²SCAN", "program": "dft", "energy_above_hull_meV_per_atom": 73, "magnetic_order": "none"}, "notes_on_the_results": {"notes": ["The parameters are for atoms at rest. Velocities are for the γ ray of 73 keV. The splitting has the sign of eQVzz, for the ground level's tabulated quadrupole moment Q of +751 mb (Stone, IAEA, INDC(NDS)-0833, 2021).", "At Ir, a coarser mesh of k-points changes the quadrupole splitting by 0.03 mm/s.", "By Löwdin's projections in the DFT code, Ir's d orbitals hold 8.11 electrons, and dxy + dx²−y² − (dxz + dyz)/2 − dz² is 0.00, with z along the axis of Vzz. These counts move charge from anions to cations, so they compare only between sites with like neighbours, and to about 0.03 electron. A positive imbalance makes Vzz more positive, but uneven p orbitals, which aren't counted, often outweigh it.", "The isomer shift is against Ir metal, from the density at the nucleus by a straight line that is fitted to the measured shifts of 7 sites. So few sites make the known error itself unsure, and five of them are complex ions, which we calculated in salts of our own choice."]}, "run_times": {"this_property": ["r²SCAN single point with electric field gradients (12 atoms, 648 k-points): 2.2 min on 4 vCPUs (Intel Xeon).", "r²SCAN single point with electric field gradients on a coarser k-mesh as a check (12 atoms, 320 k-points): 92 s on 4 vCPUs (Intel Xeon).", "r²SCAN single point (12 atoms, 320 k-points): 30 s on 16 vCPUs (Intel Xeon).", "Together these used 23 vCPU-minutes."]}}